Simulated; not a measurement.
{"formula": "C14H12N4O4", "space_group": "Pc", "property": "electric field gradients and quadrupole couplings", "method": {"name": "r²SCAN+rVV10", "program": "dft", "known_error": "In our tests on 74 crystals, 83 quadrupole couplings of various elements lay typically 10% from the measured ones, and within 25% four times in five, though small ones can be far off."}, "notes": ["The gradients are for atoms at rest. Vzz is the tensor's principal value of largest size. A coupling is the size of eQVzz/h, for the isotope's tabulated quadrupole moment Q (Stone, IAEA, INDC(NDS)-0833, 2021). A site's number counts its element's sites in the structure's order.", "Our tests had no ²H, and no ¹⁴N in a molecule. Where water or a CH₃, NH₃ or NH₄ group turns, a measured coupling is an average, and can be far smaller.", "The remaining notes are on the crystal's structure and ground state.", "In a crystal of molecules, the gap in r²SCAN+rVV10 was typically 35 to 45% narrower than by G₀W₀ in our tests."], "caution": "The crystal's structure or ground state is in some doubt; see the notes after the results.", "structure": {"cell": {"a": 4.629, "b": 14.818, "c": 9.883, "beta": 98.23}, "sites": [["C", "2a", 0, 0.0052, 0], ["C", "2a", 0.0648, 0.316, 0.1588], ["C", "2a", 0.1074, 0.4881, 0.6078], ["C", "2a", 0.1879, 0.18, 0.9613], ["C", "2a", 0.1906, 0.0208, 0.9079], ["C", "2a", 0.2882, 0.341, 0.5354], ["C", "2a", 0.2932, 0.4068, 0.6369], ["C", "2a", 0.2811, 0.1092, 0.8881], ["C", "2a", 0.4695, 0.2662, 0.556], ["C", "2a", 0.4825, 0.3972, 0.7594], ["C", "2a", 0.6604, 0.2573, 0.6778], ["C", "2a", 0.6662, 0.3229, 0.7789], ["C", "2a", 0.9025, 0.0767, 0.0742], ["C", "2a", 0.9975, 0.1662, 0.0577], ["H", "2a", 0.0736, 0.4917, 0.3171], ["H", "2a", 0.1385, 0.3489, 0.4413], ["H", "2a", 0.2612, 0.2477, 0.9439], ["H", "2a", 0.2701, 0.034, 0.3509], ["H", "2a", 0.4253, 0.1224, 0.8136], ["H", "2a", 0.4643, 0.2152, 0.477], ["H", "2a", 0.4965, 0.4484, 0.8385], ["H", "2a", 0.682, 0.3824, 0.1824], ["H", "2a", 0.7086, 0.2327, 0.1628], ["H", "2a", 0.8056, 0.1996, 0.6936], ["H", "2a", 0.8176, 0.3178, 0.8728], ["H", "2a", 0.9203, 0.0618, 0.517], ["O", "2a", 0.0266, 0.4838, 0.9909], ["O", "2a", 0.3274, 0.3216, 0.1532], ["O", "2a", 0.603, 0.1146, 0.2339], ["O", "2a", 0.6463, 0.0261, 0.6833], ["N", "2a", 0.0371, 0.4678, 0.2189], ["N", "2a", 0.7053, 0.0537, 0.169], ["N", "2a", 0.9036, 0.2387, 0.1278], ["N", "2a", 0.9046, 0.3848, 0.2025]], "relaxed_in": "r²SCAN+rVV10", "starting_structure": "a measured one from the Crystallography Open Database"}, "values": {"sites": {"C1": {"Vzz_1e21_V_per_m2": 3.23, "asymmetry": 0.42}, "C2": {"Vzz_1e21_V_per_m2": 2.45, "asymmetry": 0.47}, "C3": {"Vzz_1e21_V_per_m2": 3.52, "asymmetry": 0.53}, "C4": {"Vzz_1e21_V_per_m2": 2.39, "asymmetry": 0.51}, "C5": {"Vzz_1e21_V_per_m2": 2.89, "asymmetry": 0.07}, "C6": {"Vzz_1e21_V_per_m2": 3.26, "asymmetry": 0.12}, "C7": {"Vzz_1e21_V_per_m2": 2.11, "asymmetry": 0.71}, "C8": {"Vzz_1e21_V_per_m2": 3.96, "asymmetry": 0.07}, "C9": {"Vzz_1e21_V_per_m2": 2.97, "asymmetry": 0.13}, "C10": {"Vzz_1e21_V_per_m2": 3.19, "asymmetry": 0.13}, "C11": {"Vzz_1e21_V_per_m2": 3.37, "asymmetry": 0.08}, "C12": {"Vzz_1e21_V_per_m2": 3.02, "asymmetry": 0.08}, "C13": {"Vzz_1e21_V_per_m2": 2.74, "asymmetry": 0.7}, "C14": {"Vzz_1e21_V_per_m2": -2.74, "asymmetry": 0.41}, "H1": {"Vzz_1e21_V_per_m2": 2.89, "asymmetry": 0.24, "isotope": "2H", "quadrupole_coupling_size_MHz": 0.199, "highest_NQR_line_MHz": 0.162}, "H2": {"Vzz_1e21_V_per_m2": 2.86, "asymmetry": 0.05, "isotope": "2H", "quadrupole_coupling_size_MHz": 0.198, "highest_NQR_line_MHz": 0.151}, "H3": {"Vzz_1e21_V_per_m2": 2.86, "asymmetry": 0.08, "isotope": "2H", "quadrupole_coupling_size_MHz": 0.197, "highest_NQR_line_MHz": 0.152}, "H4": {"Vzz_1e21_V_per_m2": 2.8, "asymmetry": 0.05, "isotope": "2H", "quadrupole_coupling_size_MHz": 0.193, "highest_NQR_line_MHz": 0.148}, "H5": {"Vzz_1e21_V_per_m2": 2.86, "asymmetry": 0.03, "isotope": "2H", "quadrupole_coupling_size_MHz": 0.197, "highest_NQR_line_MHz": 0.149}, "H6": {"Vzz_1e21_V_per_m2": 2.86, "asymmetry": 0.06, "isotope": "2H", "quadrupole_coupling_size_MHz": 0.198, "highest_NQR_line_MHz": 0.151}, "H7": {"Vzz_1e21_V_per_m2": 2.83, "asymmetry": 0.06, "isotope": "2H", "quadrupole_coupling_size_MHz": 0.196, "highest_NQR_line_MHz": 0.15}, "H8": {"Vzz_1e21_V_per_m2": 3.05, "asymmetry": 0.25, "isotope": "2H", "quadrupole_coupling_size_MHz": 0.211, "highest_NQR_line_MHz": 0.172}, "H9": {"Vzz_1e21_V_per_m2": 3.26, "asymmetry": 0.22, "isotope": "2H", "quadrupole_coupling_size_MHz": 0.225, "highest_NQR_line_MHz": 0.181}, "H10": {"Vzz_1e21_V_per_m2": 2.85, "asymmetry": 0.05, "isotope": "2H", "quadrupole_coupling_size_MHz": 0.197, "highest_NQR_line_MHz": 0.15}, "H11": {"Vzz_1e21_V_per_m2": 2.93, "asymmetry": 0.05, "isotope": "2H", "quadrupole_coupling_size_MHz": 0.202, "highest_NQR_line_MHz": 0.155}, "H12": {"Vzz_1e21_V_per_m2": 2.9, "asymmetry": 0.05, "isotope": "2H", "quadrupole_coupling_size_MHz": 0.2, "highest_NQR_line_MHz": 0.152}, "O1": {"Vzz_1e21_V_per_m2": -14.3, "asymmetry": 0.37, "isotope": "17O", "quadrupole_coupling_size_MHz": 8.84, "highest_NQR_line_MHz": 2.58}, "O2": {"Vzz_1e21_V_per_m2": -13.3, "asymmetry": 0.63, "isotope": "17O", "quadrupole_coupling_size_MHz": 8.23, "highest_NQR_line_MHz": 2.31}, "O3": {"Vzz_1e21_V_per_m2": -21.6, "asymmetry": 0.79, "isotope": "17O", "quadrupole_coupling_size_MHz": 13.4, "highest_NQR_line_MHz": 3.66}, "O4": {"Vzz_1e21_V_per_m2": -21.7, "asymmetry": 0.73, "isotope": "17O", "quadrupole_coupling_size_MHz": 13.5, "highest_NQR_line_MHz": 3.73}, "N1": {"Vzz_1e21_V_per_m2": -10.9, "asymmetry": 0.8, "Vzz_axis": "at 89° to the line to its nearest atom, an H", "isotope": "14N", "quadrupole_coupling_size_MHz": 5.39, "highest_NQR_line_MHz": 5.12}, "N2": {"Vzz_1e21_V_per_m2": -2.11, "asymmetry": 0.43, "Vzz_axis": "at 59° to its shortest bond (to O)", "isotope": "14N", "quadrupole_coupling_size_MHz": 1.05, "highest_NQR_line_MHz": 0.897}, "N3": {"Vzz_1e21_V_per_m2": -8.21, "asymmetry": 0.45, "Vzz_axis": "at 87° to the line to its nearest atom, an H", "isotope": "14N", "quadrupole_coupling_size_MHz": 4.06, "highest_NQR_line_MHz": 3.5}, "N4": {"Vzz_1e21_V_per_m2": -11.7, "asymmetry": 0.6, "Vzz_axis": "at 81° to the line to its nearest atom, an H", "isotope": "14N", "quadrupole_coupling_size_MHz": 5.78, "highest_NQR_line_MHz": 5.2}}}, "ground_state": {"method": "r²SCAN+rVV10", "program": "dft", "energy_above_hull_meV_per_atom": 318, "magnetic_order": "none"}, "notes_on_the_results": {"notes": ["By Löwdin's projections, N1's p orbital along the axis of Vzz holds 1.65 electrons, and the two across it 1.17 each on average; N3's p orbital along the axis of Vzz holds 1.62 electrons, and the two across it 1.24 each on average; N4's p orbital along the axis of Vzz holds 1.68 electrons, and the two across it 1.16 each on average. These counts move charge from anions to cations, so they compare only between sites with like neighbours, and to about 0.03 electron. In our tests such counts followed large changes of a gradient, but not always those of about 10%.", "The remaining notes are on the crystal's structure and ground state.", "The crystal's relaxation moved far from the starting structure."]}, "run_times": {"this_property": ["r²SCAN+rVV10 single point with electric field gradients (68 atoms, 56 k-points): 20 s on 16 vCPUs (AMD EPYC).", "r²SCAN+rVV10 single point (68 atoms, 56 k-points): 64 s on 16 vCPUs (Intel Xeon).", "Together these used 22 vCPU-minutes."]}}